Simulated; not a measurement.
{"series": "dissociative adsorption, as the site changes (reaction: SiH₃CH₃(g) → SiH₂CH₃* + H*; crystal: Si; face: (001)-2×1; cover of the other sites: none)", "what_changes": "the site", "about": "These values are gathered from the members' own records, and the series may have further members that aren't given here. A pair of members is compared in the methods that have both. The methods disagree on it if two put it in opposite orders, each by more than any stated margin, and it's otherwise too close to tell if one is within that margin. Signs are counted likewise. A percentage is null where the mean size is within the margin. Agreement between methods doesn't show that they're right.", "quantities": [{"quantity": "the barrier from the lowest earlier minimum on the surface to the saddle, in eV"}, {"quantity": "the largest rise on the whole way from the reactants to the products, any desorption included, in eV"}, {"quantity": "the saddle's energy from the gas, in eV"}, {"quantity": "the adsorption energy, in eV", "methods_and_checks": ["Plane-wave PAW DFT on slabs in the DFT code, with no zero-point terms. A learned potential proposed the structures, r²SCAN+rVV10 converged them, and any other method is a single point on those. This sort of step missed our check against measurements. Against 3 measured activation energies of hydrides' and HCl's sticking on Si(001) and Ge(001), with zero-point terms added and the lowest of our mechanisms for each, r²SCAN+rVV10 was off by 0.33 eV on average (98% of their mean size), and too low in each. On the same structures the error was 0.26 eV (77%) in HSE06-D3(BJ), 0.21 eV (62%) in rev-vdW-DF2, 0.19 eV (57%) in RPBE. An apparent activation energy of sticking is only a rough measure of the saddle's energy from the gas. RPBE has no dispersion term, so can put a state that dispersion binds, as it does a large adsorbed molecule, far too high. The methods' agreement is therefore also counted without it."], "members": [{"member": "at facing atoms of two dimer rows (bare Si and bare Si)", "note": "Its own record lists a doubt.", "r²SCAN+rVV10": -0.61, "HSE06-D3(BJ)": -0.74, "rev-vdW-DF2": -0.55, "RPBE": 0.08}, {"member": "at neighbouring atoms of two dimers in one row (bare Si and bare Si)", "note": "Its own record lists a doubt.", "r²SCAN+rVV10": -0.61, "HSE06-D3(BJ)": -0.74, "rev-vdW-DF2": -0.55, "RPBE": 0.08}, {"member": "at the two atoms of one dimer (bare Si and bare Si)", "r²SCAN+rVV10": -0.61, "HSE06-D3(BJ)": -0.73, "rev-vdW-DF2": -0.56, "RPBE": 0.07}], "agreement": {"margin": 0.03, "all methods but RPBE": {"on_each_member's_sign": {"agree": 3, "disagree": 0}, "on_each_pair's_order": {"agree": 0, "disagree": 0, "too_close_to_tell": 3}}, "all methods": {"on_each_member's_sign": {"agree": 0, "disagree": 3}, "on_each_pair's_order": {"agree": 0, "disagree": 0, "too_close_to_tell": 3}}, "HSE06-D3(BJ) against r²SCAN+rVV10": {"on_each_member's_sign": {"agree": 3, "disagree": 0}, "on_each_pair's_order": {"agree": 0, "disagree": 0, "too_close_to_tell": 3}, "mean_difference": -0.127, "mean_absolute_difference_as_percent_of_the_mean_size": 20.8, "mean_absolute_difference_in_changes_between_members_as_percent_of_their_mean_size": null}, "rev-vdW-DF2 against r²SCAN+rVV10": {"on_each_member's_sign": {"agree": 3, "disagree": 0}, "on_each_pair's_order": {"agree": 0, "disagree": 0, "too_close_to_tell": 3}, "mean_difference": 0.0567, "mean_absolute_difference_as_percent_of_the_mean_size": 9.3, "mean_absolute_difference_in_changes_between_members_as_percent_of_their_mean_size": null}, "RPBE against r²SCAN+rVV10": {"on_each_member's_sign": {"agree": 0, "disagree": 3}, "on_each_pair's_order": {"agree": 0, "disagree": 0, "too_close_to_tell": 3}, "mean_difference": 0.687, "mean_absolute_difference_as_percent_of_the_mean_size": 112.6, "mean_absolute_difference_in_changes_between_members_as_percent_of_their_mean_size": null}}}, {"quantity": "the reaction energy, in eV", "methods_and_checks": ["Plane-wave PAW DFT on slabs in the DFT code, with no zero-point terms. A learned potential proposed the structures, r²SCAN+rVV10 converged them, and any other method is a single point on those. This sort of step missed our check against measurements. Against 3 measured activation energies of hydrides' and HCl's sticking on Si(001) and Ge(001), with zero-point terms added and the lowest of our mechanisms for each, r²SCAN+rVV10 was off by 0.33 eV on average (98% of their mean size), and too low in each. On the same structures the error was 0.26 eV (77%) in HSE06-D3(BJ), 0.21 eV (62%) in rev-vdW-DF2, 0.19 eV (57%) in RPBE. An apparent activation energy of sticking is only a rough measure of the saddle's energy from the gas. RPBE has no dispersion term, so can put a state that dispersion binds, as it does a large adsorbed molecule, far too high. The methods' agreement is therefore also counted without it."], "members": [{"member": "at facing atoms of two dimer rows (bare Si and bare Si)", "note": "Its own record lists a doubt.", "r²SCAN+rVV10": -2.14, "HSE06-D3(BJ)": -2.15, "rev-vdW-DF2": -1.71, "RPBE": -1.26}, {"member": "at neighbouring atoms of two dimers in one row (bare Si and bare Si)", "note": "Its own record lists a doubt.", "r²SCAN+rVV10": -2.19, "HSE06-D3(BJ)": -2.21, "rev-vdW-DF2": -1.79, "RPBE": -1.37}, {"member": "at the two atoms of one dimer (bare Si and bare Si)", "r²SCAN+rVV10": -2.34, "HSE06-D3(BJ)": -2.41, "rev-vdW-DF2": -2.12, "RPBE": -1.67}], "agreement": {"margin": 0.03, "all methods but RPBE": {"on_each_member's_sign": {"agree": 3, "disagree": 0}, "on_each_pair's_order": {"agree": 3, "disagree": 0}}, "all methods": {"on_each_member's_sign": {"agree": 3, "disagree": 0}, "on_each_pair's_order": {"agree": 3, "disagree": 0}}, "HSE06-D3(BJ) against r²SCAN+rVV10": {"on_each_member's_sign": {"agree": 3, "disagree": 0}, "on_each_pair's_order": {"agree": 3, "disagree": 0}, "mean_difference": -0.0333, "mean_absolute_difference_as_percent_of_the_mean_size": 1.5, "mean_absolute_difference_in_changes_between_members_as_percent_of_their_mean_size": 30.0}, "rev-vdW-DF2 against r²SCAN+rVV10": {"on_each_member's_sign": {"agree": 3, "disagree": 0}, "on_each_pair's_order": {"agree": 3, "disagree": 0}, "mean_difference": 0.35, "mean_absolute_difference_as_percent_of_the_mean_size": 15.7, "mean_absolute_difference_in_changes_between_members_as_percent_of_their_mean_size": 105.0}, "RPBE against r²SCAN+rVV10": {"on_each_member's_sign": {"agree": 3, "disagree": 0}, "on_each_pair's_order": {"agree": 3, "disagree": 0}, "mean_difference": 0.79, "mean_absolute_difference_as_percent_of_the_mean_size": 35.5, "mean_absolute_difference_in_changes_between_members_as_percent_of_their_mean_size": 105.0}}}]}